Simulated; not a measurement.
{"formula": "BP", "crystal": "BP", "space_group": "F-43m", "property": "how much a point defect lowers the lattice thermal conductivity", "of": {"defect": "Ge on B's site", "site": "4a (0, 0, 0)", "charge": 1, "unpaired_electrons": 0, "guest's_distance_from_that_site_in_r²SCAN_Å": 0.0, "masses_amu": {"Ge": 72.6, "B": 10.8}, "1e20_per_cm3_as_percent_of_the_atoms": 0.12}, "series": ["Defects on B's site in BP, at a charge of +1, as scatterers of heat", "Ge on B's site in BP, at each charge, as a scatterer of heat", "Ge on B's site in different crystals, at a charge of +1, as a scatterer of heat"], "method": {"programs": "VASP 6.6.1 for the forces, phono3py 4.13 for three-phonon scattering and the Boltzmann equation, FourPhonon 1.3 for four-phonon scattering, and our own scripts for the sum over the three lowest branches, isotope scattering (by Tamura's formula), relaxations, force constants and T-matrix", "steps": ["The defect's spin and starting structure were taken from a separate search of ours in VASP, among several structures. By that search's energies in r²SCAN, set against HSE06's band edges, this is its stable charge for Fermi levels from 0 to 1.91 eV above the valence-band top, in a gap of 1.96 eV.", "It was relaxed in r²SCAN in supercells of 64 and 216 sites, and from r²SCAN's structure in HSE06 and in PBEsol in 64, each at that method's own lattice constants, in a uniform background charge. Since one k-point can distort a defect in the small supercell, r²SCAN relaxed it there with 4 symmetric ones, and the force that one alone then leaves was taken out of the other two methods' relaxations. Its distances and stretching constants are given for the large supercell in r²SCAN, and for the small one in the other two.", "In each of those, force constants were calculated for the guest and its first neighbours, and for any far-moved or spin-bearing atoms and their neighbours, by moves of ±0.02 Å, with symmetry used for equivalent atoms. In r²SCAN's small supercell that was done for the nearest 17 atoms, out to about the second neighbours, and every method takes the outer ones' part from there. HSE06 and PBEsol take the change from the small supercell to the large one from r²SCAN. Further out, to about 9 Å, the change in the force constants comes from the defect's strain and the pure crystal's third-order constants.", "Each phonon's rate of scattering is the T-matrix's, which holds to all orders for one defect in an endless crystal (after Mingo and others, 2010). It's averaged over the defect's orientations, multiplied by the concentration, and added to the phonon's other rates. A rate that is given for a frequency is a weighted mean over the phonons within about 12% of it, each scaled to it as the fourth power (or within about 20% and as the square, for the pure crystal's). So near a sharp resonance it can be far from the rate at that very frequency. Mass and bonds interfere, so their separate parts don't add up to the whole. A resonance here is a frequency at which one scattering channel's phase shift rises through an odd multiple of π/2, where that channel scatters as strongly as it can. It may be sharp or very broad, and is counted only if the shift goes on by at least 0.1π before it falls back. The shifts are found with the crystal's spectrum smoothed over about 0.2% of its highest frequency, so a resonance that needs a sharper feature of that spectrum, such as a flat band's edge, isn't counted. In 200 tests on coarser grids of frequencies and wavevectors, 96% gave the same result within 3%. In the others the lowest resonance moved by up to 60%, or was found on only one grid.", "The pure crystal was relaxed in each method, at 0 K and with no thermal expansion. HSE06's was relaxed in r²SCAN with the hybrid's change in the forces and stress added, as found in a supercell of 64 atoms.", "Its harmonic force constants come from moving each atom by ±0.02 Å, in r²SCAN in a supercell of 216 atoms. HSE06's and PBEsol's are those, plus the method's own difference from r²SCAN in 64 atoms. Each supercell has one k-point, away from Γ, and a cutoff of 420 eV. The dipoles' long-range part has VASP's Born charges in PBEsol, and the electronic permittivity in r²SCAN from our DFT code.", "Its third- and fourth-order constants were fitted to the forces in small, randomly shaken supercells, in r²SCAN and in PBEsol. HSE06 has no fit of its own. It takes r²SCAN's, with the third order multiplied by 1.04, the ratio of the two methods' cubic forces in one shaken supercell.", "The conductivity is the lattice's alone, with three-phonon, four-phonon and natural isotope scattering, and is a mean over directions unless one is named. Relaxation times were summed over a mesh of 29,791 wavevectors, except in the three lowest branches, which our own script summed over 6,000 distinct ones that crowd towards Γ. There the three- and four-phonon rates are interpolated, with the three-phonon ones near Γ calculated on meshes two and four times as fine. For longer waves than were calculated, both are taken to fall as the square of the frequency. What the full solution of the Boltzmann equation adds to the relaxation times' result was taken from a mesh of 9,261 wavevectors, and the tunnelling between branches was added."], "known_error": "This method missed our pass mark against measurements at 300 K. For 11 impurities that give few free carriers, r²SCAN's added thermal resistivity is typically off by a factor of 1.6, either way, where the mark was 1.5. The worst three are off by 2.5 to 3, and the conductivity itself typically by 22%. Of 21 pairs of their samples that differ clearly, 15 are in the right order. A twelfth impurity gave no result. It's much worse for dopants that give free carriers. For five in Si, 3C-SiC and GaN, the measured added resistivity is typically four times r²SCAN's, and can be far more, probably because the carriers' own scattering is left out. So these values aren't those of a crystal with that many free carriers. The change in the force constants is cut off beyond the nearest atoms, in every method alike. Against r²SCAN's own forces for a frozen sound wave, on ten dopants, that put the bonds' part of the scattering off by about 10% in the middle of the acoustic band, and by a typical factor of 1.5 (2.7 at worst) at the lowest frequencies tested, either way. Against published calculations of 12 defects, r²SCAN's added resistivity is within 40% for nine. For three shallow dopants it's about two to four times smaller than theirs, which we haven't explained."}, "results": {"r²SCAN": {"mean_conductivity_at_300_K_without_free_carriers_W_per_m_K": {"pure": 452, "1e17 per cm³": 447, "1e18 per cm³": 418, "1e19 per cm³": 314, "1e20 per cm³": 160, "1e21 per cm³": 58.1}, "defects_per_cm3_that_lower_it_by": {"a tenth": 1.5e+18, "half": 3.7e+19}, "with_1e20_defects_per_cm3": {"fall_at_300_K_percent": 65, "added_thermal_resistivity_at_300_K_m_K_per_kW": 4.0, "conductivity_at_300_K_with_part_of_the_scattering_W_per_m_K": {"the change of mass alone": 161, "the change of the bonds alone": 329}, "other_conductivities_W_per_m_K": {"at 200 K": {"pure": 903, "with_defects": 257}, "at 400 K": {"pure": 297, "with_defects": 121}, "at 600 K": {"pure": 177, "with_defects": 85.5}, "with boundaries that limit free paths to 20 nm, at 300 K": {"pure": 34.1, "with_defects": 27.0}, "with boundaries that limit free paths to 100 nm, at 300 K": {"pure": 105, "with_defects": 59.2}, "with boundaries that limit free paths to 1000 nm, at 300 K": {"pure": 272, "with_defects": 98.2}}, "below_which_half_of_the_heat_is_carried_by_relaxation_times_at_300_K": {"frequency_THz": {"pure": 5.7}, "free_path_nm": {"pure": 540}}, "mean_scattering_rates_of_phonons_at_300_K_per_ns": {"1.5 THz": {"by_the_defects": 0.17, "by_their_mass_alone": 0.15, "by_their_bonds_alone": 0.01, "in_the_pure_crystal": 2.3}, "2 THz": {"by_the_defects": 0.6, "by_their_mass_alone": 0.54, "by_their_bonds_alone": 0.032, "in_the_pure_crystal": 4.8}, "3 THz": {"by_the_defects": 4.9, "by_their_mass_alone": 3.9, "by_their_bonds_alone": 0.18, "in_the_pure_crystal": 7.2}, "4 THz": {"by_the_defects": 43, "by_their_mass_alone": 24, "by_their_bonds_alone": 0.69, "in_the_pure_crystal": 6.8}, "6 THz": {"by_the_defects": 150, "by_their_mass_alone": 250, "by_their_bonds_alone": 7.5, "in_the_pure_crystal": 15}, "8 THz": {"by_the_defects": 99, "by_their_mass_alone": 84, "by_their_bonds_alone": 55, "in_the_pure_crystal": 36}}}, "lowest_resonance": {"frequency_THz": 5.1}, "the_guest's_neighbours": [{"to": "4 P", "distance_Å": 2.21, "stretching_constant_eV_per_Å2": 14.5}], "B's_neighbours_in_the_pure_crystal": [{"to": "4 P", "distance_Å": 1.96, "stretching_constant_eV_per_Å2": 9.3}], "principal_stiffnesses_against_moving_that_atom_alone_eV_per_Å2": {"Ge": [23.3, 23.3, 23.3], "B in the pure crystal": [19.9, 19.9, 19.9]}}, "HSE06": {"mean_conductivity_at_300_K_without_free_carriers_W_per_m_K": {"pure": 513, "1e17 per cm³": 508, "1e18 per cm³": 473, "1e19 per cm³": 351, "1e20 per cm³": 174, "1e21 per cm³": 62.9}, "defects_per_cm3_that_lower_it_by": {"a tenth": 1.4e+18, "half": 3.4e+19}, "with_1e20_defects_per_cm3": {"fall_at_300_K_percent": 66, "added_thermal_resistivity_at_300_K_m_K_per_kW": 3.8, "conductivity_at_300_K_with_part_of_the_scattering_W_per_m_K": {"the change of mass alone": 176, "the change of the bonds alone": 355}, "other_conductivities_W_per_m_K": {"at 200 K": {"pure": 1010, "with_defects": 278}, "at 400 K": {"pure": 339, "with_defects": 132}, "at 600 K": {"pure": 202, "with_defects": 93.8}, "with boundaries that limit free paths to 20 nm, at 300 K": {"pure": 35.3, "with_defects": 27.9}, "with boundaries that limit free paths to 100 nm, at 300 K": {"pure": 112, "with_defects": 62.4}, "with boundaries that limit free paths to 1000 nm, at 300 K": {"pure": 305, "with_defects": 105}}, "below_which_half_of_the_heat_is_carried_by_relaxation_times_at_300_K": {"frequency_THz": {"pure": 5.9}, "free_path_nm": {"pure": 550}}, "mean_scattering_rates_of_phonons_at_300_K_per_ns": {"1.5 THz": {"by_the_defects": 0.16, "by_their_mass_alone": 0.15, "by_their_bonds_alone": 0.011, "in_the_pure_crystal": 2.2}, "2 THz": {"by_the_defects": 0.6, "by_their_mass_alone": 0.52, "by_their_bonds_alone": 0.036, "in_the_pure_crystal": 4.2}, "3 THz": {"by_the_defects": 4.9, "by_their_mass_alone": 3.8, "by_their_bonds_alone": 0.2, "in_the_pure_crystal": 6.2}, "4 THz": {"by_the_defects": 44, "by_their_mass_alone": 23, "by_their_bonds_alone": 0.75, "in_the_pure_crystal": 6.6}, "6 THz": {"by_the_defects": 140, "by_their_mass_alone": 250, "by_their_bonds_alone": 8.3, "in_the_pure_crystal": 12}, "8 THz": {"by_the_defects": 99, "by_their_mass_alone": 85, "by_their_bonds_alone": 60, "in_the_pure_crystal": 32}}}, "lowest_resonance": {"frequency_THz": 5.1}, "the_guest's_neighbours": [{"to": "4 P", "distance_Å": 2.2, "stretching_constant_eV_per_Å2": 15.4}], "B's_neighbours_in_the_pure_crystal": [{"to": "4 P", "distance_Å": 1.96, "stretching_constant_eV_per_Å2": 10.1}], "principal_stiffnesses_against_moving_that_atom_alone_eV_per_Å2": {"Ge": [23.8, 23.8, 23.8], "B in the pure crystal": [21.0, 21.0, 21.0]}}, "PBEsol": {"mean_conductivity_at_300_K_without_free_carriers_W_per_m_K": {"pure": 475, "1e17 per cm³": 470, "1e18 per cm³": 438, "1e19 per cm³": 326, "1e20 per cm³": 163, "1e21 per cm³": 59.8}, "defects_per_cm3_that_lower_it_by": {"a tenth": 1.4e+18, "half": 3.4e+19}, "with_1e20_defects_per_cm3": {"fall_at_300_K_percent": 66, "added_thermal_resistivity_at_300_K_m_K_per_kW": 4.0, "conductivity_at_300_K_with_part_of_the_scattering_W_per_m_K": {"the change of mass alone": 165, "the change of the bonds alone": 327}, "other_conductivities_W_per_m_K": {"at 200 K": {"pure": 938, "with_defects": 262}, "at 400 K": {"pure": 314, "with_defects": 123}, "at 600 K": {"pure": 187, "with_defects": 86.9}, "with boundaries that limit free paths to 20 nm, at 300 K": {"pure": 33.5, "with_defects": 26.7}, "with boundaries that limit free paths to 100 nm, at 300 K": {"pure": 104, "with_defects": 59.0}, "with boundaries that limit free paths to 1000 nm, at 300 K": {"pure": 280, "with_defects": 98.6}}, "below_which_half_of_the_heat_is_carried_by_relaxation_times_at_300_K": {"frequency_THz": {"pure": 5.5}, "free_path_nm": {"pure": 600}}, "mean_scattering_rates_of_phonons_at_300_K_per_ns": {"1.5 THz": {"by_the_defects": 0.19, "by_their_mass_alone": 0.17, "by_their_bonds_alone": 0.013, "in_the_pure_crystal": 2.5}, "2 THz": {"by_the_defects": 0.71, "by_their_mass_alone": 0.61, "by_their_bonds_alone": 0.043, "in_the_pure_crystal": 4.5}, "3 THz": {"by_the_defects": 6.5, "by_their_mass_alone": 4.6, "by_their_bonds_alone": 0.25, "in_the_pure_crystal": 5.9}, "4 THz": {"by_the_defects": 84, "by_their_mass_alone": 31, "by_their_bonds_alone": 0.97, "in_the_pure_crystal": 6.4}, "6 THz": {"by_the_defects": 93, "by_their_mass_alone": 180, "by_their_bonds_alone": 16, "in_the_pure_crystal": 13}, "8 THz": {"by_the_defects": 92, "by_their_mass_alone": 74, "by_their_bonds_alone": 73, "in_the_pure_crystal": 41}}}, "lowest_resonance": {"frequency_THz": 4.8}, "the_guest's_neighbours": [{"to": "4 P", "distance_Å": 2.21, "stretching_constant_eV_per_Å2": 14.3}], "B's_neighbours_in_the_pure_crystal": [{"to": "4 P", "distance_Å": 1.96, "stretching_constant_eV_per_Å2": 9.5}], "principal_stiffnesses_against_moving_that_atom_alone_eV_per_Å2": {"Ge": [21.9, 21.9, 21.9], "B in the pure crystal": [19.6, 19.6, 19.6]}}}, "agreement": "At 300 K, 1e20 of these defects per cm³ lower the mean conductivity by 65% in r²SCAN, 66% in HSE06 and 66% in PBEsol. So the methods agree closely on the added resistivity, whose largest value is 1.07 times the smallest. Beside that of the B that it replaces, the guest's mean stiffness is 17% higher in r²SCAN, 13% higher in HSE06 and 11% higher in PBEsol. In every method the change of mass alone scatters more than that of the bonds. The lowest resonance is at 5.1 THz in r²SCAN, 5.1 THz in HSE06 and 4.8 THz in PBEsol.", "structure": {"host": {"cell_in_Å": {"r²SCAN": {"a": 4.532}, "HSE06": {"a": 4.516}, "PBEsol": {"a": 4.521}}, "sites_in_r²SCAN": [["B", "4a", 0.0, 0.0, 0.0], ["P", "4c", 0.25, 0.25, 0.25]], "starting_structure": "a measured one from the Crystallography Open Database"}, "the_guest's_place_in_r²SCAN_as_fractions_of_the_cell": [0.0, 0.0, 0.0], "nearby_atoms_in_r²SCAN_in_Å_from_the_guest_with_x_along_a_and_y_in_the_plane_of_a_and_b": [["Ge", 0.0, 0.0, 0.0], ["P", 1.28, 1.28, 1.27], ["P", -1.28, -1.28, 1.28], ["P", -1.27, 1.28, -1.28], ["P", 1.28, -1.27, -1.28], ["B", -2.31, -2.31, 0.0], ["B", 0.0, -2.31, 2.31], ["B", -2.31, 0.0, 2.31], ["B", 2.31, 2.31, -0.01], ["B", -2.31, 0.0, -2.31], ["B", 0.01, 2.31, -2.31], ["B", 2.31, 0.0, 2.31], ["B", 2.31, -2.31, 0.0], ["B", 0.0, -2.31, -2.31], ["B", 2.31, 0.01, -2.31], ["B", -2.31, 2.31, 0.0], ["B", 0.0, 2.31, 2.31]]}, "notes": {"on all the methods": ["These values are for this defect alone, spread at random, with no clusters or precipitates. The higher concentrations may be far more than the crystal can dissolve.", "A charged defect comes with free carriers or with other defects that balance its charge, and their own scattering is left out, as is any heat that carriers conduct. For a shallow dopant, the free carriers can scatter more than the dopant does.", "Spin–orbit coupling is left out.", "In r²SCAN, the added resistivity at 1e20 per cm³ changes by 0.25% without the finest mesh of wavevectors, by relaxation times, and by under 0.1% if the second neighbours' own force constants come from the strain alone.", "In the small supercell, one k-point leaves a force of up to 0.12 eV/Å in r²SCAN on the structure that was relaxed with several. So the defect feels its periodic images strongly there, and the other methods' differences from r²SCAN are less sure.", "The pure crystal's own force constants and scattering rates were calculated once beforehand, in 77 core-hours, which the runs below leave out.", "VASP prints its BRMIX warning once in a charged cell's first, rough run, since that starts from neutral atoms' density. That one is harmless."]}, "run_times": ["r²SCAN relaxation in VASP (64 atoms): 170 s on 32 vCPUs (AMD EPYC).", "r²SCAN relaxation in VASP, 2 runs (64 to 216 atoms): 35 to 798 s each on 16 vCPUs (AMD EPYC).", "r²SCAN force constants in VASP, 3 runs (64 to 216 atoms): 338 to 1,057 s each on 16 vCPUs (AMD EPYC).", "the change in the force constants, and the supercell's stability, 4 runs: 2 to 4 s each on 4 vCPUs (AMD EPYC).", "the T-matrix, and the Boltzmann equation in phono3py, 3 runs: 290 to 399 s each on 16 vCPUs (AMD EPYC, Intel Xeon).", "the scattering's phase shifts, for any resonances, 3 runs: 69 to 77 s each on 16 vCPUs (AMD EPYC).", "HSE06 relaxation in VASP (64 atoms): 166 s on 16 vCPUs (Intel Xeon).", "HSE06 force constants in VASP (64 atoms): 567 s on 16 vCPUs (Intel Xeon).", "PBEsol relaxation in VASP (64 atoms): 48 s on 16 vCPUs (AMD EPYC).", "PBEsol force constants in VASP (64 atoms): 70 s on 16 vCPUs (Intel Xeon)."]}